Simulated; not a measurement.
{"formula": "Tl3Mn2Se4", "space_group": "C2/c", "property": "relaxed structure and formation energy", "method": {"name": "r²SCAN+rVV10", "program": "our DFT code"}, "notes": ["A learned potential took the relaxation's first steps, and DFT finished it. No distortion of lower symmetry was looked for, except any that an order of spins or orbitals brings, so the crystal may be unstable against one.", "The values with spin–orbit coupling rest on a further run, with no atom moved and the spins started along c. All the others leave it out. In our tests on six compounds, our DFT code and VASP differed by 0.01 eV per atom on average in the coupling's effect on the formation energy.", "The hull is built from a list of measured and predicted phases of these elements, in the same method. Most of those were relaxed by a learned potential and then loosely by DFT, which in a few left the potential's cell as it was.", "In our tests the cohesive energies of 22 transition metals missed by 0.4 eV per atom on average, and a compound carries its elements' errors in proportion.", "Without spin–orbit coupling, which lowers free atoms of Tl, Pb, Bi and Po, the cohesive energy is too high.", "The states at the Fermi level are averaged over about 0.1 eV.", "A label such as Tl1 counts that element's sites, in the structure's order.", "The formation energy is relative to hcp Tl, antiferromagnetic δ-Mn (lower in r²SCAN+rVV10 than its usual form) and trigonal Se.", "Our list of phases has no other structure of this formula, so none was compared.", "r²SCAN+rVV10 can give a metal moments that are too large, or that the real one lacks, and can choose the wrong order."], "structure": {"cell": {"a": 14.396, "b": 10.644, "c": 6.557, "beta": 92.08}, "sites": [["Tl", "4e", 0, 0.0964, 0.25], ["Tl", "8f", 0.1114, 0.3689, 0.9838], ["Mn", "8f", 0.2133, 0.1266, 0.5798], ["Se", "8f", 0.1243, 0.3184, 0.4947], ["Se", "8f", 0.1706, 0.0819, 0.9348]], "relaxed_in": "r²SCAN+rVV10", "before_relaxation": {"source": "a calculated one from the Open Quantum Materials Database", "space_group": "C2/c", "cell": {"a": 14.319, "b": 10.88, "c": 6.799, "beta": 91.17}, "sites": [["Tl", "4e", 0, 0.1024, 0.25], ["Tl", "8f", 0.1154, 0.3674, 0.9739], ["Mn", "8f", 0.2085, 0.1208, 0.5787], ["Se", "8f", 0.1284, 0.3182, 0.4922], ["Se", "8f", 0.1677, 0.0814, 0.9262]]}}, "values": {"formation_energy_eV_per_atom": -0.61, "energy_above_hull_meV_per_atom": 41, "cohesive_energy_eV_per_atom": 3.36, "band_gap_eV": 0.0, "states_at_fermi_level_per_eV_per_atom": 0.24, "unenhanced_sommerfeld_coefficient_mJ_per_K2_per_mol_of_atoms": 0.57, "density_g_per_cm3": 6.87, "volume_Å3_per_atom": 27.89, "magnetic_order": "antiferromagnetic", "kind_of_order_is_decided_in_this_method": true, "net_moment_μB_per_formula_unit": 0.0, "formation_energy_with_spin_orbit_eV_per_atom": -0.565, "band_gap_with_spin_orbit_eV": 0.0, "states_at_fermi_level_with_spin_orbit_per_eV_per_atom": 0.25, "dimensions_of_bonding": 3, "is_polar": false, "nearest_neighbours_Å": {"Mn–Se": 2.46, "Tl–Se": 3.19}, "neighbours": {"Tl1": "6 Se (2 at 3.27, 2 at 3.30 and 2 at 3.34 Å), 2 Mn at 3.71 Å and 4 Tl (2 at 3.77 and 2 at 3.87 Å)", "Tl2": "6 Se at 3.19 to 3.44 Å, 2 Mn at 3.75 and 3.76 Å and 1 Tl at 3.77 Å [TlSe₆ octahedron, angles 74 to 102°]", "Mn": "4 Se (1 at 2.46 and 3 at 2.48 Å), 1 Mn at 3.03 Å and 3 Tl (1 at 3.71, 1 at 3.75 and 1 at 3.76 Å) [MnSe₄ tetrahedron, angles 97 to 122°]", "Se1": "2 Mn at 2.46 and 2.48 Å (76° apart) and 5 Tl at 3.26 to 3.44 Å", "Se2": "2 Mn at 2.48 Å (118° apart) and 4 Tl at 3.19 to 3.30 Å"}, "lowest_mixture_of_other_formulas": [{"formula": "TlMnSe2", "space_group": "R-3m", "share_of_atoms": 0.444, "formation_energy_eV_per_atom": -0.674, "structure_is_from": "OQMD"}, {"formula": "Tl2Mn3Se4", "space_group": "P2/c", "share_of_atoms": 0.333, "formation_energy_eV_per_atom": -0.774, "structure_is_by_analogy": true}, {"formula": "Tl2Se", "space_group": "P3", "share_of_atoms": 0.222, "formation_energy_eV_per_atom": -0.424, "structure_is_by_analogy": true}], "energy_above_that_mixture_meV_per_atom": 41}, "notes_on_the_results": {"notes": ["Through its 6 Se, Tl1 shares faces with 2 Tl, edges with 2 Tl and 4 Mn, and corners with 10 Tl (Tl–Se–Tl 113 to 150°) and 4 Mn. Through its 6 Se, Tl2 shares a face with 1 Tl, edges with 6 Tl and 3 Mn, and corners with 7 Tl (Tl–Se–Tl 113 to 160°) and 6 Mn. Through its 4 Se, Mn shares edges with 5 Tl and 1 Mn, and corners with 8 Tl and 2 Mn (Mn–Se–Mn 118°).", "The relaxed crystal is itself among the listed phases, one from OQMD.", "It has no gap, as the valence and conduction bands overlap, by at least 0.25 eV.", "With spin–orbit coupling it has no gap, as the valence and conduction bands overlap by at least 0.23 eV. Without it there is none, as they overlap by at least 0.25 eV. The two overlaps come from different k-points, so a change in them needn't all be the coupling's."], "on_the_method": {"known_error": "On compounds with a large volume per atom in our tests, it missed measured formation enthalpies by 0.06 eV per atom and volumes by 1.7% on average. Its competing phases and elements may have used any of our builds. Put on one zero, their energies agreed within 0.13 meV per atom in nine of ten, but about one magnetic run in fifty ended in another state."}}, "run_times": {"relaxation_and_ground_state": ["The learned potential PET-OMat, first guess at the structure, which DFT may not use (18 atoms): 8 s on 4 vCPUs (Intel Xeon).", "Our DFT code, r²SCAN+rVV10 single point, 11 runs (spin-polarised): from 6 s (18 atoms, 24 k-points) to 49 s (18 atoms, 64 k-points, light settings) on 16 vCPUs, summing to 5.3 min.", "Our DFT code, r²SCAN+rVV10 relaxation, 6 runs (spin-polarised): from 67 s (18 atoms, 192 k-points, 2 steps) to 4.0 min (18 atoms, 90 k-points, 8 steps) on 16 vCPUs (Intel Xeon), summing to 14 min.", "Our DFT code, r²SCAN+rVV10 single point with band energies, 3 runs (36 atoms, 96 k-points, spin-polarised): from 56 s (bands at 36 k-points) to 4.9 min (bands at 94 k-points) on 16 vCPUs, summing to 7.8 min.", "Our DFT code, r²SCAN+rVV10 single point with density of states (36 atoms, 24 k-points, 192-point k-mesh for the density of states, spin-polarised): 2.1 min on 16 vCPUs (Intel Xeon).", "Our DFT code, r²SCAN+rVV10+SOC single point with density of states (36 atoms, 24 k-points, 192-point k-mesh for the density of states): 11 min on 16 vCPUs (Intel Xeon).", "Our DFT code, r²SCAN+rVV10+SOC single point with band energies (36 atoms, 24 k-points, bands at 13 k-points): 94 s on 16 vCPUs (AMD EPYC).", "Together these used 11 vCPU-hours."]}}